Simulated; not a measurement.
{"formula": "Mg2InGa9", "space_group": "P4/mmm", "property": "optical response and colour of a metal", "method": {"name": "r²SCAN", "program": "dft", "known_error": "In our tests on 21 metals, its reflectance near 633 nm missed the measured one by 4 percentage points in the median, but by 19 to 28 in copper, TiN and AuAl₂, and in an earlier test by 38 in VN."}, "notes": ["The spectrum is that of independent particles, without local fields or spin–orbit coupling. The free electrons' damping isn't calculated, but taken as 0.1 eV. The transitions between bands are smeared by 0.1 eV, and their lifetimes, which would smooth peaks and dips, are left out.", "A reflectance is a flat surface's at normal incidence, and the colour is that of its mirror reflection in daylight. They and ε are means over polarisations. The film is free-standing and has that mean ε, and the sunlight is AM1.5G. The sphere is far smaller than the wavelength, and a value for a range is a mean over photon energy.", "The lowest plasmon is taken as the first energy at which ε₁ rises through zero with an ε₂ under 2, or under 5 if that zero is sharp. The strongest peak of energy loss can lie far higher. Over 8 eV ε₁ often grazes zero, so the plasmon can be many eV wide, and another zero could have counted. Its energy hasn't been tested against measurement."], "structure": {"cell": {"a": 4.17, "c": 12.847}, "sites": [["Mg", "2g", 0, 0, 0.3399], ["In", "1a", 0, 0, 0], ["Ga", "1c", 0.5, 0.5, 0], ["Ga", "2e", 0, 0.5, 0.5], ["Ga", "2h", 0.5, 0.5, 0.3395], ["Ga", "4i", 0, 0.5, 0.1776]], "relaxed_in": "r²SCAN", "starting_structure": "a calculated one from the Alexandria database"}, "values": {"unscreened_plasma_energy_of_free_electrons_eV": 8.84, "least_unscreened_plasma_energy_over_polarisations_eV": 8.22, "polarisation_of_plasmon_and_onset": "across c", "lowest_plasmon_eV": 13.32, "interband_onset_eV": null, "reflectance_percent": {"450 nm": 90, "550 nm": 90, "633 nm": 90, "650 nm": 90}, "permittivity_at_633_nm": {"ε1": -52, "ε2": 22}, "interband_ε2": {"0.5 eV": 178, "0.75 eV": 176, "1 eV": 122, "1.25 eV": 69, "1.5 eV": 43, "2 eV": 20, "3 eV": 5.9, "5 eV": 1.5}, "plasmonic_quality_−ε1/ε2_at_633_nm": 2.4, "colour_CIELAB": {"L*": 96, "a*": 0, "b*": 0, "C*": 0}, "sunlight_absorbed_by_an_opaque_piece_percent": 10, "daylight_through_a_10_nm_film_percent": 10, "width_of_hyperbolic_range_eV": 0.0, "absorption_of_a_small_sphere_in_water_um2_per_um3": {"400 to 700 nm": 2.9, "700 to 1350 nm": 0.75}, "mean_interband_ε2_from_800_to_2500_nm": 115}, "ground_state": {"method": "r²SCAN", "program": "dft", "energy_above_hull_meV_per_atom": 104, "magnetic_order": "none"}, "notes_on_the_results": {"notes": ["The free electrons' plasma energy is 8.84 eV (9.1 across c and 8.2 along c). The plasmon is given for light polarised across c, where the crystal conducts best. With the transitions between bands, the lowest plasmon lies at 13.32 eV, where that polarisation's ε₁ rises through zero and ε₂, with the free electrons' part, is 0.06.", "For light polarised across c, the ε₂ of the transitions between bands is already over 1 at 0.3 eV, the lowest energy that is looked at, so no onset is given. A clear window, in which it stays under 1 just above the plasmon, is looked for only where the plasmon lies under 5 eV.", "At 633 nm, depending on the polarisation, it reflects 89% across c and 92% along c, a contrast of 2 points by the unrounded values.", "The absorption of a small sphere of it in water has no strong, clear peak between 0.5 and 5 eV, but rises to 38 μm² per μm³ by 5 eV. The sphere's plasmon needs ε₁ near −3.5 and a small ε₂."]}, "run_times": {"this_property": ["r²SCAN single point with independent-particle optics (12 atoms, 256 k-points, 128-point k-mesh for the optics, 146 bands, k·p interpolation between the k-points): 2.2 min on 4 vCPUs (AMD EPYC)."]}}